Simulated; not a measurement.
{"formula": "RbKMoS4", "space_group": "P2_1/m", "property": "orbital make-up of the electronic states", "method": {"name": "r²SCAN+rVV10, with Löwdin's projections of the states", "program": "our DFT code", "known_error": "In our tests on 61 crystals, our DFT code and VASP agreed within 0.05 eV on a centre and 1 point on a share nine times in ten, but another choice of orbitals often changes a share by 10 to 60% of itself, and typically moves a centre by 0.1 eV, or by 0.3 for an early metal's d and 0.7 for a metal's p."}, "notes": ["Our DFT code projects the states on free atoms' orbitals, made orthogonal by Löwdin's method, and our own script averages over energy, so counts and shares are approximate.", "A shell's centre is the mean energy of the middle 80% of its filled states, over all its element's atoms, and its marks are the means around their 10% and 90% points. Its count includes its share of the bonds, so a formally empty shell has one too.", "Energies are from the valence-band top, and states are counted down to −17 eV. A shell may have gaps between its marks, so its centre is a mean and needn't be a level. Weight in a distant band can pull a mark far out, and the centre too.", "The shares of the highest filled and the lowest empty state are means over any states that are degenerate with them. Those within 0.3 eV can differ, since a flatter band nearby can outweigh that state.", "The rest of the states lies in shells that aren't named, such as most elements' outer s, or in no orbital, as between the atoms. Most metals' empty p shells aren't projected on, so their neighbours' counts and shares take in part of that weight.", "These states are calculated without spin–orbit coupling, which would split Rb 4p.", "The remaining notes are on the crystal's structure and ground state.", "The gap in r²SCAN+rVV10 is typically 20 to 30% too narrow, by our tests."], "structure": {"cell": {"a": 6.455, "b": 6.859, "c": 9.632, "beta": 111.12}, "sites": [["Rb", "2e", 0.1266, 0.25, 0.3905], ["K", "2e", 0.2993, 0.25, 0.9889], ["Mo", "2e", 0.6661, 0.25, 0.7746], ["S", "2e", 0.8235, 0.25, 0.0197], ["S", "2e", 0.9167, 0.25, 0.6706], ["S", "4f", 0.4544, 0.5059, 0.7038]], "relaxed_in": "r²SCAN+rVV10", "starting_structure": "a calculated one from the Alexandria database"}, "values": {"filled_shells": {"Rb 4p": {"electrons_per_atom": 6.0, "centre_eV": -9.95, "lower_mark_eV": -10.0, "upper_mark_eV": -9.9}, "K 3p": {"electrons_per_atom": 6.0, "centre_eV": -12.79, "lower_mark_eV": -12.9, "upper_mark_eV": -12.3}, "Mo 4d": {"electrons_per_atom": 4.9, "centre_eV": null, "lower_mark_eV": null, "upper_mark_eV": -2.5}, "S 3p": {"electrons_per_atom": 4.6, "centre_eV": -1.82, "lower_mark_eV": -3.3, "upper_mark_eV": -0.4}}, "shares_within_0.3_eV_of_the_valence_band_top_percent": {"S 3p": 98, "Mo 4d": 1, "the rest": 2}, "shares_within_0.3_eV_of_the_conduction_band_bottom_percent": {"Mo 4d": 51, "S 3p": 40, "the rest": 8}, "shares_of_the_highest_filled_state_percent": {"S 3p": 99, "the rest": 1}, "shares_of_the_lowest_empty_state_percent": {"Mo 4d": 54, "S 3p": 37, "the rest": 9}}, "ground_state": {"method": "r²SCAN+rVV10", "program": "our DFT code", "energy_above_hull_meV_per_atom": 1, "magnetic_order": "none"}, "notes_on_the_results": {"notes": ["Part of Mo 4d lies far down, among the s bands, which pull its lower mark down to −7.7 eV, and can pull its centre too, which comes out at −3.09 eV, so neither is given as a value.", "The highest energy at which Rb 4p holds most of the states is −9.83 eV, and the next band begins 6.25 eV above that. The highest energy at which K 3p holds most of the states is −12.68 eV, and the next band begins 0.35 eV above that."]}, "run_times": {"this_property": ["Our DFT code, r²SCAN+rVV10 single point with density of states (14 atoms, 48 k-points, 504-point k-mesh for the density of states): 30 s on 16 vCPUs (AMD EPYC)."]}}